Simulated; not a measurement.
{"formula": "Y2Ti2O5Te2", "space_group": "I4/mmm", "property": "orbital make-up of the electronic states", "method": {"name": "r²SCAN+rVV10, with Löwdin's projections of the states", "program": "our DFT code", "known_error": "In our tests on 61 crystals, our DFT code and VASP agreed within 0.05 eV on a centre and 1 point on a share nine times in ten, but another choice of orbitals often changes a share by 10 to 60% of itself, and typically moves a centre by 0.1 eV, or by 0.3 for an early metal's d and 0.7 for a metal's p."}, "notes": ["Our DFT code projects the states on free atoms' orbitals, made orthogonal by Löwdin's method, and our own script averages over energy, so counts and shares are approximate.", "A shell's centre is the mean energy of the middle 80% of its filled states, over all its element's atoms, and its marks are the means around their 10% and 90% points. Its count includes its share of the bonds, so a formally empty shell has one too.", "What a shell has below the lowest energy that is counted, as in the 2s bands of N, O and F, is left out, so its count can be short.", "Energies are from the Fermi level, and states are counted down to −12 eV, or −17 for Te 5s. A shell may have gaps between its marks, so its centre is a mean and needn't be a level. Weight in a distant band can pull a mark far out, and the centre too.", "Densities of states are of both spins, and are converged to about 5%, except beside narrow peaks and in dips. Those at the Fermi level are averaged over about 0.1 eV, so beside a steep edge they take in its tail.", "The rest of the states lies in shells that aren't named, such as most elements' outer s, or in no orbital, as between the atoms. Most metals' empty p shells aren't projected on, so their neighbours' counts and shares take in part of that weight.", "The d shell of Y is wide enough to take in part of the neighbours' states, so its weight in the filled states and at the Fermi level can be too high.", "These states are calculated without spin–orbit coupling, which would split Te 5p."], "caution": "The crystal's structure or ground state is in some doubt; see the notes after the results.", "values": {"filled_shells": {"Y 4d": {"electrons_per_atom": 1.6, "centre_eV": -3.84, "lower_mark_eV": -8.8, "upper_mark_eV": -0.6}, "Ti 3d": {"electrons_per_atom": 2.0, "centre_eV": -5.99, "lower_mark_eV": -6.8, "upper_mark_eV": -3.2}, "O 2p": {"electrons_per_atom": 4.9, "centre_eV": -5.35, "lower_mark_eV": -6.8, "upper_mark_eV": -3.7}, "Te 5s": {"electrons_per_atom": 1.7, "centre_eV": -10.41, "lower_mark_eV": -10.9, "upper_mark_eV": -7.7}, "Te 5p": {"electrons_per_atom": 4.5, "centre_eV": -1.82, "lower_mark_eV": -3.5, "upper_mark_eV": -0.5}}, "states_at_the_fermi_level_per_eV_per_atom": 0.17, "mean_states_per_eV_per_atom_in_ranges_from_the_fermi_level": {"−1.5 to 0 eV": 0.35, "−0.3 to 0 eV": 0.18, "0 to 0.3 eV": 0.12, "0 to 1.5 eV": 0.48}, "shares_at_the_fermi_level_percent": {"Te 5p": 45, "Ti 3d": 39, "Y 4d": 11, "O 2p": 3, "the rest": 2}, "states_at_the_fermi_level_per_eV_per_atom_of_its_element": {"Y 4d": 0.11, "Ti 3d": 0.36, "O 2p": 0.012, "Te 5s": 0.002, "Te 5p": 0.42}}, "structure": {"cell": {"a": 3.832, "c": 26.764}, "sites": [["Y", "4e", 0, 0, 0.3633], ["Ti", "4e", 0, 0, 0.0671], ["O", "2a", 0, 0, 0], ["O", "8g", 0, 0.5, 0.0836], ["Te", "4e", 0, 0, 0.1928]], "relaxed_in": "r²SCAN+rVV10", "starting_structure": "a calculated one from the Alexandria database"}, "ground_state": {"method": "r²SCAN+rVV10", "program": "our DFT code", "energy_above_hull_meV_per_atom": 56, "magnetic_order": "none"}, "notes_on_the_results": {"notes": ["Within 1.5 eV of the Fermi level the density of states, per eV and atom and averaged over about 0.1 eV, is highest (0.91) at +0.75 eV. It stays above half of that from +0.48 to +1.03 eV. Within 1.5 eV of the Fermi level it is lowest (0.10) at +0.25 eV.", "The remaining notes are on the crystal's structure and ground state.", "The ground state's bands, in r²SCAN+rVV10, touch or overlap only slightly, and that functional can close a real gap."]}, "run_times": {"this_property": ["Our DFT code, r²SCAN+rVV10 single point with density of states (11 atoms, 9×9×9 k-mesh, 17×17×17 k-mesh for the density of states): 33 s on 16 vCPUs (AMD EPYC)."]}}